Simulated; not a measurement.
{"formula": "Bi7Nb3O18", "space_group": "P1", "property": "spontaneous polarisation and its reversal", "method": {"name": "r²SCAN, by the Berry phase along a path from a relaxed non-polar structure, at 0 K", "program": "The DFT code, with our own scripts for that structure, the path, the branch and the barrier", "known_error": "In our tests on 22 ferroelectric phases, the polarisation at 0 K was typically 28% from the one measured at finite temperature and usually too high, by half or more in all five with barriers under 5 meV per atom. At worst it was 6.6 times the measured one in SrBi₂Ta₂O₉ and 3.5 times in Sn₂P₂S₆, or 1.9 and 2.3 times other published values, which we took up only after seeing those misses. No measurement tests the barrier or the field."}, "notes": ["The polarisation is the change from the reference, a non-polar structure halfway to the reversed crystal, on the one branch that the Berry phase follows over 7 points of a path from there to the crystal, which are interpolated and not relaxed. It is the charge that this route carries, and one that moves other atoms, or turns whole molecules, can give another size or the opposite sign.", "The components add as vectors along the cell's oblique axes, and so aren't projections.", "The reference was relaxed with its symmetry held, and is given with its own axes, origin and order of sites.", "The shifts of the crystal's sites run from the reference to the crystal, and are measured from the mean of the O atoms.", "The ideal field comes from the path's steepest slope of the energy against the polarisation, with the whole crystal turning over at once. Real crystals switch at far lower fields, by moving the walls between domains, if they don't break down first.", "Of four far references that were found, DFT was given only the nearest two.", "References were sought only in the crystal's primitive cell. An antipolar order that needs a larger cell wasn't tried, and could lie far lower, even below the crystal.", "Where a cation has a lone pair, as Pb, Bi and Sn can, r²SCAN can greatly overstate the polar distortion, as it did in PbTiO₃ and Sn₂P₂S₆.", "The values leave out spin–orbit coupling."], "caution": "Some of these results are doubtful; see the notes after them.", "values": {"spontaneous_polarisation_μC_per_cm2": 13.2, "switching_barrier_upper_bound_meV_per_atom": 3.0, "polar_well_depth_upper_bound_meV_per_atom": 2.6, "ideal_switching_field_upper_bound_MV_per_cm": 7.6, "its_components_along_the_axes_μC_per_cm2": {"a": -3.1, "b": -1.1, "c": 12.4}, "quanta_between_branches_μC_per_cm2": {"a": 13.0, "b": 14.9, "c": 32.5}, "shifts_along_the_polarisation_Å": {"Bi1": -0.04, "Bi2": 0.07, "Bi3": 0.58, "Bi4": 0.05, "Bi5": -0.06, "Bi6": 0.02, "Bi7": 0.2, "Bi8": 0.19, "Bi9": -0.01, "Bi10": -0.01, "Bi11": 0.11, "Bi12": 0.09, "Bi13": 0.08, "Bi14": 0.06, "Nb1": 0.1, "Nb2": 0.14, "Nb3": 0.14, "Nb4": 0.06, "Nb5": -0.03, "Nb6": -0.1, "O1": -0.05, "O2": 0.09, "O3": -0.3, "O4": -0.03, "O5": 0.03, "O6": 0.06, "O7": 0.06, "O8": 0.06, "O9": 0.07, "O10": 0.06, "O11": 0.11, "O12": 0.05, "O13": 0.07, "O14": 0.17, "O15": 0.08, "O16": 0.05, "O17": 0.04, "O18": -0.01, "O19": 0.09, "O20": 0.11, "O21": -0.24, "O22": -0.36, "O23": 0.14, "O24": 0.07, "O25": 0.07, "O26": 0.13, "O27": -0.14, "O28": -0.25, "O29": -0.16, "O30": 0.06, "O31": -0.12, "O32": -0.1, "O33": 0.09, "O34": 0.14, "O35": -0.23, "O36": 0.11}, "reference_band_gap_eV": 2.15, "reference_energy_above_the_crystal_meV_per_atom": 2.6, "reference_structure": {"space_group": "C2/m", "cell": {"a": 32.185, "b": 7.617, "c": 6.668, "beta": 93.48}, "sites": [["Bi", "4i", 0.0513, 0, 0.1674], ["Bi", "4i", 0.1463, 0, 0.8213], ["Bi", "4i", 0.2482, 0, 0.5252], ["Bi", "4i", 0.3385, 0, 0.1863], ["Bi", "4i", 0.4441, 0, 0.898], ["Bi", "8j", 0.1454, 0.2473, 0.3399], ["Nb", "4e", 0.25, 0.25, 0], ["Nb", "8j", 0.0558, 0.2492, 0.6228], ["O", "4h", 0, 0.2199, 0.5], ["O", "4i", 0.0688, 0, 0.5487], ["O", "4i", 0.116, 0, 0.1659], ["O", "4i", 0.1688, 0, 0.5099], ["O", "4i", 0.2654, 0, 0.958], ["O", "4i", 0.3169, 0, 0.5115], ["O", "4i", 0.381, 0, 0.9289], ["O", "4i", 0.4525, 0, 0.3329], ["O", "8j", 0.0507, 0.1942, 0.8921], ["O", "8j", 0.0719, 0.2871, 0.3116], ["O", "8j", 0.1188, 0.2917, 0.6431], ["O", "8j", 0.1897, 0.2032, 0.9235], ["O", "8j", 0.2401, 0.2002, 0.2852]]}}, "structure": {"cell": {"a": 6.668, "b": 7.623, "c": 16.656, "alpha": 103.24, "beta": 94.14, "gamma": 89.88}, "sites": [["Bi", "1a", 0, 0, 0], ["Bi", "1a", 0.0015, 0.4763, 0.9748], ["Bi", "1a", 0.1232, 0.5371, 0.6171], ["Bi", "1a", 0.1406, 0.034, 0.585], ["Bi", "1a", 0.2925, 0.9032, 0.7952], ["Bi", "1a", 0.3558, 0.3866, 0.7932], ["Bi", "1a", 0.4653, 0.7543, 0.0148], ["Bi", "1a", 0.4717, 0.2506, 0.0156], ["Bi", "1a", 0.6207, 0.8027, 0.6151], ["Bi", "1a", 0.6341, 0.2884, 0.5858], ["Bi", "1a", 0.6558, 0.0942, 0.1995], ["Bi", "1a", 0.7116, 0.5876, 0.1878], ["Bi", "1a", 0.9094, 0.7052, 0.4107], ["Bi", "1a", 0.9807, 0.2176, 0.4032], ["Nb", "1a", 0.1827, 0.8373, 0.1869], ["Nb", "1a", 0.1871, 0.3336, 0.1899], ["Nb", "1a", 0.4289, 0.4612, 0.4153], ["Nb", "1a", 0.4283, 0.9552, 0.409], ["Nb", "1a", 0.828, 0.6408, 0.7931], ["Nb", "1a", 0.832, 0.1337, 0.7889], ["O", "1a", 0.1171, 0.5028, 0.4337], ["O", "1a", 0.1224, 0.9274, 0.4429], ["O", "1a", 0.1278, 0.5774, 0.7581], ["O", "1a", 0.1327, 0.1736, 0.7752], ["O", "1a", 0.1322, 0.5953, 0.1989], ["O", "1a", 0.1592, 0.312, 0.0578], ["O", "1a", 0.1628, 0.7367, 0.0595], ["O", "1a", 0.2405, 0.0745, 0.1568], ["O", "1a", 0.2865, 0.8257, 0.6622], ["O", "1a", 0.3016, 0.9282, 0.2965], ["O", "1a", 0.3054, 0.9779, 0.9635], ["O", "1a", 0.3088, 0.3613, 0.2959], ["O", "1a", 0.3125, 0.4678, 0.9316], ["O", "1a", 0.3326, 0.3179, 0.644], ["O", "1a", 0.3511, 0.217, 0.4355], ["O", "1a", 0.4593, 0.9723, 0.5348], ["O", "1a", 0.4656, 0.6941, 0.39], ["O", "1a", 0.4696, 0.562, 0.5333], ["O", "1a", 0.4891, 0.3628, 0.1545], ["O", "1a", 0.4911, 0.7858, 0.1557], ["O", "1a", 0.5519, 0.0939, 0.8005], ["O", "1a", 0.5569, 0.6995, 0.7945], ["O", "1a", 0.6403, 0.0342, 0.0708], ["O", "1a", 0.6926, 1.0045, 0.3986], ["O", "1a", 0.6964, 0.3936, 0.3994], ["O", "1a", 0.7347, 0.5231, 0.0625], ["O", "1a", 0.7759, 0.1363, 0.6702], ["O", "1a", 0.7879, 0.5348, 0.6638], ["O", "1a", 0.8018, 0.4079, 0.8187], ["O", "1a", 0.8816, 0.7772, 0.5374], ["O", "1a", 0.8963, 0.8797, 0.7609], ["O", "1a", 0.9068, 0.1592, 0.9102], ["O", "1a", 0.9094, 0.8968, 0.1963], ["O", "1a", 0.9101, 0.2941, 0.2004], ["O", "1a", 0.9254, 0.7499, 0.9043], ["O", "1a", 0.9693, 0.2602, 0.5312]], "relaxed_in": "r²SCAN", "starting_structure": "a guess, made by putting other elements into another crystal's structure, and relaxing or resizing it with learned potentials"}, "ground_state": {"method": "r²SCAN", "program": "dft", "energy_above_hull_meV_per_atom": 1, "magnetic_order": "none"}, "notes_on_the_results": {"notes": ["The path has a hump, 57% of the way from the crystal to the reference. It may be far smaller or absent on a better path, and another route could be easier. Without the hump, the barrier would be the reference's own height.", "The path has a gap at every point that was calculated.", "The search went on to far references, which take a large shear, or a shift of over 1.2 Å for some atom or 0.56 Å as a root mean square, but any that DFT was given couldn't be relaxed, or changed too far as it relaxed.", "The remaining notes are on the crystal's structure and ground state.", "Without spin–orbit coupling, a wide gap in r²SCAN of an oxide of Bi is typically within about 10% of the measured edge of absorption."]}, "run_times": {"this_property": ["r²SCAN relaxation, 8 runs (56 atoms): from 43 s (48 k-points, 2 steps) to 2.2 min (12 k-points, 31 steps) on 16 vCPUs (AMD EPYC), summing to 11 min.", "r²SCAN single point with band energies, 2 runs (56 atoms, 12 k-points): 31 s (bands at 29 k-points) and 69 s (bands at 59 k-points) on 16 vCPUs (AMD EPYC).", "r²SCAN single point with Berry-phase polarisation, 7 runs (56 atoms, 32 k-points): 38 to 54 s each on 16 vCPUs (AMD EPYC), summing to 5.7 min.", "The learned potential PET-OMat, screening of polarisation-switching paths (56 atoms, 4 paths): 61 s on 4 vCPUs (Intel Xeon).", "r²SCAN single point (56 atoms, 48 k-points): 55 s on 16 vCPUs (AMD EPYC).", "Together these used 5.2 vCPU-hours."]}}